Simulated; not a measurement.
{"formula": "LaPSe", "space_group": "Pnma", "property": "band gap under pressure", "method": {"name": "r²SCAN+rVV10, from cells of slightly less and more volume with the shape and atoms relaxed, at 0 K", "program": "dft", "known_error": "In our tests of r²SCAN on nine mostly stiff crystals without moments, the gap's dE/d ln V was on average 1.0 eV from the measured one and its dE/dP 7 meV per GPa, though a soft crystal's error per GPa can be many times that."}, "caution": "Some of these results are doubtful; see the notes after them.", "structure": {"cell": {"a": 5.864, "b": 5.751, "c": 17.632}, "sites": [["La", "4c", 0.0175, 0.25, 0.1306], ["La", "4c", 0.4815, 0.25, 0.8542], ["P", "8d", 0.1837, 0.0527, 0.5033], ["Se", "4c", 0.0157, 0.25, 0.3103], ["Se", "4c", 0.4857, 0.25, 0.6791]], "relaxed_in": "r²SCAN+rVV10", "starting_structure": "a calculated one from the Alexandria database"}, "values": {"gap_slope_with_pressure_meV_per_GPa": 20.4, "gap_slope_with_log_volume_eV": -1.4, "least_direct_gap_slope_with_log_volume_eV": 0.34, "hydrostatic_bulk_modulus_GPa": 68.6}, "ground_state": {"method": "r²SCAN+rVV10", "program": "dft", "energy_above_hull_meV_per_atom": 0, "band_gap_eV": 0.7, "magnetic_order": "none"}, "notes_on_the_results": {"notes": ["With 2% less and more volume (steps of 0.02 in ln V), and the shape and atoms relaxed, the pressure changes by +1.44 and −1.31 GPa, which is a bulk modulus of 68.6 GPa. Each 1% of volume changes a by 0.32%, b by 0.29% and c by 0.39%.", "The r²SCAN+rVV10 gap changes by +27 meV when squeezed and by −29 meV when stretched, so dE/d ln V is −1.40 eV and dE/dP is 20.4 meV per GPa.", "The least direct gap changes by −6 meV when squeezed and by +8 meV when stretched, so its dE/d ln V is 0.34 eV and its dE/dP is −5.0 meV per GPa.", "A slope of under 1 eV in the volume is within the method's error, so even its sign is unsure.", "The remaining notes are on the crystal's structure and ground state.", "At its size, the gap in r²SCAN+rVV10 is typically 20 to 40% too narrow, by our tests, and can be under half the real one."]}, "run_times": {"this_property": ["r²SCAN+rVV10 relaxation in a fixed cell, 6 runs (24 atoms, 80 k-points): from 19 s (1 step) to 50 s (5 steps) on 16 vCPUs, summing to 3.2 min.", "r²SCAN+rVV10 single point with band energies, 3 runs (24 atoms, 36 k-points, bands at 27 k-points): 15 to 19 s each on 16 vCPUs (AMD EPYC), summing to 51 s.", "Together these used 65 vCPU-minutes."]}}